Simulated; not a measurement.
{"subject": "A step of wet etching: the Si–Si bond of SiH(SiH₃)₂–SiH₃, attacked in water by H₂O₂ with HCl, as an oxidant, with 3 further water molecules", "context": "The cluster is a free molecule that stands for one site of silicon, with no lattice to hold it. The etchant is met in the SC-2 clean. Clusters and etchants are crossed systematically, so this needn't be a workable etch, and one step's rate isn't a film's etch rate.", "cluster_smiles": "[SiH3][SiH:1]([SiH3])[SiH3:2]", "etchant_smiles": "[OH:3][OH:4].Cl", "numbered_atoms": "1 is the centre, 2 leaves it, and 3 or an atom like it attacks, and parts from 4. Protons on N, O, S and halogens are free to move, so the names are of the starting forms.", "total_charge": 0, "method": {"search": "A learned potential (OrbMol-v2), with a correction for the solvent that we fitted to DFT, searched at random for the complexes, intermediates and saddles, with protons passing directly or by way of the other molecules. It kept only paths on which the named etchant breaks the named bond, though a water may bind the centre too, and which leave the cluster's other bonds whole. So an attack by another of the molecules, on another bond or on a capping group may be faster. Most of that search ran on a quicker network that we taught to copy the potential, which then refined the lowest. A further search sought only a 1,2-shift, in which the oxidant's O binds one end of the bond, and the other end moves on to it as the oxidant splits. All structures are closed shells, so no path by way of radicals, or of the solid's own electrons and holes, was searched.", "structures_and_vibrations": "B3LYP-D4 in PySCF, in a C-PCM continuum of water with SMD's radii (but at least 2 Å for metals), then converged the lowest candidates, followed each saddle downhill to both its ends by relaxations in short steps, and gave the vibrations, by differences of its forces. Its basis is def2-SVP on H to F, and def2-TZVP on heavier atoms without the main groups' f functions, with diffuse functions on N, chalcogens and halogens. Every structure, vibration and energy here is from DFT or beyond. ", "energies": "Final energies are single points by PySCF, in the def2-TZVPD basis with density fitting, in SMD's continuum of water at 25 °C, with SMD18's radii for Br and I and at least 2 Å for each metal. Elements past Kr have def2's scalar-relativistic core potentials, and there is no other relativity, no spin–orbit coupling and no counterpoise correction. The second continuum is C-PCM, with 1.2 times the van der Waals radii (1.32 Å for H, and at least 2.4 Å for metals) and no surface tensions. The values in a vacuum are on the same structures. There most ions with two or more negative charges don't bind their last electrons, which only the basis holds in. CCSD(T) is a composite estimate of its basis limit in a vacuum, with ωB97M-V's solvation energy added: Hartree–Fock in quadruple zeta, MP2's correlation extrapolated from triple and quadruple zeta (both by PySCF), and Psi4's DLPNO-CCSD(T) less its local MP2 in triple zeta, with its normal cut-offs, but for a tight one on pairs and looser ones on triples. The bases are jun-cc-pV(n+d)Z for H, B to F and Al to Cl, cc-pwCVnZ for the d block, and aug-cc-pwCVnZ less its highest diffuse shell for the heavier p block, with core potentials from Cu on. The d block's outer cores and the heavier p block's d shells are correlated, and other cores are frozen. On 14 small reactions of ours, the local approximation was 0.014 eV (0.6% of their mean size) from canonical CCSD(T) on average, and at most 0.04 eV (3%), and bound every complex a little too weakly.", "charges_and_bond_orders": "Charges, Wiberg's bond orders (both in intrinsic atomic orbitals) and frontier levels are ωB97M-V's in SMD. Atoms are numbered by their lines in that point's own structure, and angles are in degrees.", "free_energies": "A free energy adds to each method's energy the zero-point and thermal terms of a rigid rotor and harmonic oscillator, with Grimme's free-rotor entropy for soft modes, at 1 mol/L. Each state is the lowest arrangement that was found for it, with no symmetry number or entropy of conformers, so values are for one bond. Changes of conformer and of hydrogen bonds, the moves of protons away from an intermediate's centre or within the reactants' and products' complexes, and a metal's uptake of water are all taken to be fast.", "barriers_and_rates": "The barrier is the largest rise in free energy along the path, from the separate reactants, their complex, or any intermediate that is reached before that rise's top. B3LYP-D4, with estimated thermal terms, judges which minima off the path are so reached. But where such a minimum seemed deep enough to raise the barrier, and its way in lay within about 30 kJ/mol of that top, ωB97M-V at 25 °C settles it for all methods. Every method's barrier is along the path that is lowest by ωB97M-V, which needn't be its own lowest. Rates are Eyring's, with no tunnelling or recrossing. The continuum is that of pure water at 25 °C at every temperature, which is a rough stand-in for a hot or concentrated bath, and its own entropy is counted in the energy. Bringing molecules together costs a gas's entropy here, so a barrier from the separate reactants probably grows too fast with temperature, by roughly 15 kJ/mol in 100 K, and these rates give no reliable activation energy."}, "known_errors": "These calculations missed their check against measurements, in every method. On 31 measured rates of molecules in water, ωB97M-V's barriers are 13 kJ/mol (17%) off on average, which is over a hundredfold in rate. It orders 49 of 53 clearly different pairs of molecules' rates rightly, but its differences are about as far off as the measured ones are large. Against 19 etch rates of Si, Ge and their compounds, each taken as one site's barrier, it's 27 kJ/mol (30%) off, and orders only 16 of 21 clear pairs rightly, so it doesn't predict selectivities. Its 22 activation energies are 30 kJ/mol (51%) too low on average. No molecule tested an oxidation, fluoride's attack on Si, or any bond of Si or Ge but Si–O, and nothing tested HfO₂, ZrO₂, a low-k film or any III–V compound but AlN. For Si–Si and Si–H bonds, ωB97M-V's barriers are 4 kJ/mol (5%) off on average against five etch rates of silicon, in baths with no oxidant. In our oxidations by peroxides, ωB97M-V is on average 14 kJ/mol (about 12% of the barrier) above CCSD(T) at 100 highest saddles whose O–O is over 1.7 Å, by up to 49, but on average level with it at 292 shorter ones. So a barrier with a long O–O is probably too high, and its choice between two mechanisms with unlike O–O lengths is unreliable. The products' complex is the lowest oxidised form that was found, which may lie further steps beyond the last saddle. In our own tests, three new searches in place of the one, with an earlier and less thorough way of following them up, moved 102 barriers by 4 kJ/mol (6%) on average, 13 of them by over 10, and by at most 26. Converging and vibrating the structures again in a triple-zeta basis on every atom moved 21 smaller cases' barriers by 1.2 kJ/mol (1.4%) on average, and by at most 4. The forces leave out the grid's response. Adding it, on a finer grid, moved 34 structures' free energies by 0.3 kJ/mol on average (0.4% of a typical barrier), and by at most 3.", "separate_reactants": {"about": "The zero of every level is the cluster alone at 1 mol/L, and the etchant together with its waters at 1 mol/L, each in the continuum. That leaves out the coming together of Cl⁻, H₃O⁺ and H₂O₂ from a dilute bath, whose free energy is +42 kJ/mol by ωB97M-V at 1 mol/L, from three waters round each.", "cluster": {"centre": "Si2", "centre's_charge": -0.0, "centre's_neighbours": [{"atoms": "Si2–Si4", "group": "SiH₃, which leaves", "length_ang": 2.346, "bond_order": 1.0, "charge": 0.41}, {"atoms": "Si2–Si1", "group": "SiH₃", "length_ang": 2.346, "bond_order": 1.0, "charge": 0.41, "angle_from_the_leaving_atom": 110}, {"atoms": "Si2–Si3", "group": "SiH₃", "length_ang": 2.346, "bond_order": 1.0, "charge": 0.41, "angle_from_the_leaving_atom": 110}, {"atoms": "Si2–H8", "group": "H", "length_ang": 1.491, "bond_order": 0.96, "charge": -0.09, "angle_from_the_leaving_atom": 109}], "highest_filled_eV": -9.767, "lowest_empty_eV": 1.078}, "etchant_with_its_waters": {"molecules": "H₂O₂ + Cl⁻ + H₃O⁺ + 2 H₂O", "highest_filled_eV": -9.955}}, "mechanism": "oxidation in one step", "lowest_path_found": [{"point": "the reactants' complex", "molecules": "Si₄H₁₀ + H₂O₂ + Cl⁻ + H₃O⁺ + 2 H₂O", "free_energy_at_25_C_kJ_per_mol": {"ωB97M-V": 32.5, "PBE0-D3(BJ)": 32.0, "r²SCAN-D4": 34.9, "LC-ωPBE-D3(BJ)": 29.6, "ωB97M-V in C-PCM": 39.1}, "energy_without_thermal_terms_by_ωB97M-V_kJ_per_mol": -17.6, "centre": "Si2", "centre's_charge": -0.0, "centre's_neighbours": [{"atoms": "Si2–Si4", "group": "SiH₃, which leaves", "length_ang": 2.345, "bond_order": 1.0, "charge": 0.42}, {"atoms": "Si2–Si1", "group": "SiH₃", "length_ang": 2.346, "bond_order": 1.0, "charge": 0.41, "angle_from_the_leaving_atom": 110}, {"atoms": "Si2–Si3", "group": "SiH₃", "length_ang": 2.346, "bond_order": 1.0, "charge": 0.41, "angle_from_the_leaving_atom": 110}, {"atoms": "Si2–H14", "group": "H", "length_ang": 1.484, "bond_order": 0.95, "charge": -0.1, "angle_from_the_leaving_atom": 110}]}, {"point": "saddle 1", "what": "Between the two ends of its descents, Si2–O6 forms, Si4–O6 forms, Si2–Si4 breaks, O5–O6 breaks, H22 moves from O6 to O9 and H25 moves from O8 to O5.", "unstable_mode_per_cm": "564i", "that_mode_mostly_changes": ["O5–O6", "Si2–O6", "O5–H25"], "free_energy_at_25_C_kJ_per_mol": {"ωB97M-V": 142.0, "PBE0-D3(BJ)": 128.1, "r²SCAN-D4": 96.0, "LC-ωPBE-D3(BJ)": 162.4, "ωB97M-V in C-PCM": 154.1}, "energy_without_thermal_terms_by_ωB97M-V_kJ_per_mol": 88.5, "centre": "Si2", "centre's_charge": -0.02, "centre's_neighbours": [{"atoms": "Si2–Si4", "group": "SiH₃(O), which leaves", "length_ang": 2.455, "bond_order": 0.72, "charge": 0.65}, {"atoms": "Si2–Si1", "group": "SiH₃", "length_ang": 2.346, "bond_order": 0.99, "charge": 0.41, "angle_from_the_leaving_atom": 104}, {"atoms": "Si2–Si3", "group": "SiH₃", "length_ang": 2.346, "bond_order": 0.99, "charge": 0.39, "angle_from_the_leaving_atom": 104}, {"atoms": "Si2–O6", "group": "O(O)(Si)", "length_ang": 2.614, "bond_order": 0.16, "charge": -0.54, "hydrogen_bonds_accepted": 1, "angle_from_the_leaving_atom": 42}, {"atoms": "Si2–H14", "group": "H", "length_ang": 1.491, "bond_order": 0.94, "charge": -0.11, "angle_from_the_leaving_atom": 125}], "other_changing_bonds": [{"atoms": "Si4–O6", "length_ang": 1.829, "bond_order": 0.43}, {"atoms": "O5–O6", "length_ang": 1.642, "bond_order": 0.78}, {"atoms": "O5–H25", "length_ang": 1.414, "bond_order": 0.25}, {"atoms": "O6–H22", "length_ang": 1.495, "bond_order": 0.2}, {"atoms": "O8–H25", "length_ang": 1.073, "bond_order": 0.58}, {"atoms": "O9–H22", "length_ang": 1.048, "bond_order": 0.62}]}, {"point": "the products' complex", "molecules": "Si₄H₁₀O + H₃O⁺ + Cl⁻ + 3 H₂O", "free_energy_at_25_C_kJ_per_mol": {"ωB97M-V": -458.6, "PBE0-D3(BJ)": -432.4, "r²SCAN-D4": -442.4, "LC-ωPBE-D3(BJ)": -448.9, "ωB97M-V in C-PCM": -458.7}, "energy_without_thermal_terms_by_ωB97M-V_kJ_per_mol": -516.6, "centre": "Si2", "centre's_charge": 0.66, "centre's_neighbours": [{"atoms": "Si2–Si4", "group": "SiH₃(O), which leaves", "length_ang": 3.137, "bond_order": 0, "charge": 1.01}, {"atoms": "Si2–Si1", "group": "SiH₃", "length_ang": 2.36, "bond_order": 0.96, "charge": 0.37}, {"atoms": "Si2–Si3", "group": "SiH₃", "length_ang": 2.352, "bond_order": 0.96, "charge": 0.36}, {"atoms": "Si2–O6", "group": "O(Si)", "length_ang": 1.673, "bond_order": 0.7, "charge": -0.99, "hydrogen_bonds_accepted": 1}, {"atoms": "Si2–H14", "group": "H", "length_ang": 1.485, "bond_order": 0.92, "charge": -0.14}]}], "barrier": {"at_25_C_kJ_per_mol": {"ωB97M-V": 142.0, "PBE0-D3(BJ)": 128.1, "r²SCAN-D4": 96.0, "LC-ωPBE-D3(BJ)": 162.4, "ωB97M-V in C-PCM": 154.1}, "range_over_the_methods_kJ_per_mol": 66.4, "that_range_as_percent_of_ωB97M-V's_barrier": 47, "by_ωB97M-V_it_runs": "from the separate reactants to saddle 1", "its_parts_by_ωB97M-V_kJ_per_mol": {"energy_in_a_vacuum": 121.6, "the_continuum": -33.1, "zero_point_energy": -1.1, "thermal_enthalpy": -1.1, "minus_T_times_entropy": 55.8}, "the_same_rise_by_the_structures'_B3LYP-D4_kJ_per_mol": 128.8}, "rates": [{"celsius": 25, "barrier_by_ωB97M-V_kJ_per_mol": 142.0, "log10_of_the_rate_per_second_with_1_mol_per_L_of_etchant_with_its_parts_together": {"ωB97M-V": -12.1, "PBE0-D3(BJ)": -9.6, "r²SCAN-D4": -4.0, "LC-ωPBE-D3(BJ)": -15.7, "ωB97M-V in C-PCM": -14.2}}, {"celsius": 80, "barrier_by_ωB97M-V_kJ_per_mol": 152.7, "log10_of_the_rate_per_second_with_1_mol_per_L_of_etchant_with_its_parts_together": {"ωB97M-V": -9.7, "PBE0-D3(BJ)": -7.7, "r²SCAN-D4": -2.9, "LC-ωPBE-D3(BJ)": -12.7, "ωB97M-V in C-PCM": -11.5}}], "rival_saddles": [{"between_the_same_states_as": "saddle 1", "point": "saddle 2", "what": "Between the two ends of its descents, Si2–O5 forms, Si4–O5 forms, Si2–Si4 breaks, O5–O6 breaks and H21 moves from O5 to O9.", "unstable_mode_per_cm": "605i", "that_mode_mostly_changes": ["O5–O6", "Si4–O5", "Si2–O5"], "free_energy_at_25_C_kJ_per_mol": {"ωB97M-V": 142.9, "PBE0-D3(BJ)": 127.9, "r²SCAN-D4": 91.9, "LC-ωPBE-D3(BJ)": 166.5, "ωB97M-V in C-PCM": 142.0}, "energy_without_thermal_terms_by_ωB97M-V_kJ_per_mol": 92.5, "centre": "Si2", "centre's_charge": 0.04, "centre's_neighbours": [{"atoms": "Si2–Si4", "group": "SiH₃(O), which leaves", "length_ang": 2.457, "bond_order": 0.76, "charge": 0.55}, {"atoms": "Si2–Si1", "group": "SiH₃", "length_ang": 2.344, "bond_order": 0.99, "charge": 0.43, "angle_from_the_leaving_atom": 128}, {"atoms": "Si2–Si3", "group": "SiH₃", "length_ang": 2.35, "bond_order": 0.98, "charge": 0.41, "angle_from_the_leaving_atom": 104}, {"atoms": "Si2–O5", "group": "OH(O)(Si)", "length_ang": 2.616, "bond_order": 0.16, "charge": -0.39, "hydrogen_bonds_accepted": 0, "angle_from_the_leaving_atom": 49}, {"atoms": "Si2–H14", "group": "H", "length_ang": 1.495, "bond_order": 0.94, "charge": -0.09, "angle_from_the_leaving_atom": 95}], "other_changing_bonds": [{"atoms": "Si4–O5", "length_ang": 2.127, "bond_order": 0.27}, {"atoms": "O5–O6", "length_ang": 1.675, "bond_order": 0.72}, {"atoms": "O5–H21", "length_ang": 1.05, "bond_order": 0.63}, {"atoms": "O9–H21", "length_ang": 1.503, "bond_order": 0.21}]}], "net_reaction": {"about": "That bond's reaction with the neutral reagent, between separate molecules in the continuum with no explicit water, each at 1 mol/L but for water, which is pure. The path's own products may differ from these, as by taking up water. Against eight measured equilibria, ωB97M-V's net reactions are 28 kJ/mol (109%) too favourable for the four in which HF replaces a borate's OH, and 6 (47%) off on average for the rest.", "smiles": "OO + [SiH3][SiH]([SiH3])[SiH3] >> O + [SiH3]O[SiH]([SiH3])[SiH3]", "free_energy_at_25_C_kJ_per_mol": {"ωB97M-V": -477.9, "PBE0-D3(BJ)": -451.6, "r²SCAN-D4": -464.6, "LC-ωPBE-D3(BJ)": -467.2, "CCSD(T)": -485.8, "ωB97M-V in C-PCM": -480.0}, "energy_without_thermal_terms_by_ωB97M-V_kJ_per_mol": -492.1}, "starts_in_the_search": 21574, "doubts": ["Some of these results are doubtful; see the notes after them."], "series": ["Si–SiH₃, with H or SiH₃ on the centre, in which what changes is the number of SiH₃ groups on the centre", "SiH–SiH₃, with SiH₃ or GeH₃ on the centre, in which what changes is the number of GeH₃ groups on the centre", "MH with three M′H₃ groups, one of which leaves, in which what changes is the elements M and M′", "SiH–SiH₃, with SiH₃ or OSiH₃ on the centre, in which what changes is the number of OSiH₃ groups on the centre", "SiH(SiH₃)₂–SiH₃ with each etchant"], "structures_ang": {"the separate cluster": ["Si -0.854 -2.035 -0.219", "Si -0.554 0.232 0.304", "Si -0.176 1.452 -1.663", "Si 1.281 0.477 1.745", "H 0.366 -2.557 -0.890", "H -1.093 -2.835 1.012", "H -2.010 -2.222 -1.136", "H -1.780 0.748 0.977", "H 1.048 0.942 -2.337", "H 0.017 2.896 -1.365", "H -1.322 1.314 -2.602", "H 1.491 1.907 2.096", "H 1.077 -0.292 3.001", "H 2.510 -0.028 1.078"], "the reactants' complex": ["Si -2.600 -1.014 -0.017", "Si -0.701 -0.226 -1.146", "Si 0.181 -1.950 -2.469", "Si -1.260 1.614 -2.487", "O 2.831 1.426 1.057", "O 3.207 0.753 -0.154", "Cl 0.733 3.442 0.328", "O -0.736 1.515 2.257", "O 0.894 -2.413 1.742", "O 1.263 -0.008 2.601", "H -2.221 -2.056 0.977", "H -3.546 -1.623 -0.990", "H -3.306 0.081 0.697", "H 0.333 0.161 -0.154", "H 1.353 -1.475 -3.252", "H -0.844 -2.455 -3.420", "H 0.625 -3.084 -1.613", "H -2.028 2.634 -1.729", "H -0.050 2.245 -3.073", "H -2.117 1.136 -3.607", "H 2.171 2.132 0.756", "H 2.498 0.092 -0.273", "H -0.971 2.008 3.060", "H 1.097 -0.944 2.226", "H -0.349 2.189 1.638", "H 1.249 -2.563 0.850", "H -0.048 -2.641 1.675", "H 0.400 0.565 2.504", "H 1.943 0.458 2.017"], "saddle 1": ["Si 2.892 -2.848 -1.324", "Si 0.939 -1.628 -0.876", "Si -0.645 -3.038 0.128", "Si 1.594 -0.099 0.930", "O 0.962 2.560 -0.128", "O 0.897 0.943 -0.403", "Cl -2.652 3.268 -1.937", "O -1.230 3.375 0.719", "O -1.594 0.702 -0.842", "O -2.240 1.099 1.681", "H 3.920 -1.987 -1.970", "H 2.615 -3.988 -2.241", "H 3.472 -3.398 -0.071", "H 0.380 -1.204 -2.192", "H -0.969 -4.214 -0.726", "H -1.913 -2.304 0.389", "H -0.137 -3.548 1.430", "H 2.907 0.609 0.944", "H 0.651 0.393 1.981", "H 2.035 -1.380 1.656", "H 1.074 2.865 -1.046", "H -0.560 0.814 -0.711", "H -1.645 2.613 1.222", "H -1.781 3.473 -0.123", "H -0.278 3.018 0.374", "H -1.949 1.536 -1.303", "H -1.968 0.718 0.091", "H -1.645 0.624 2.286", "H -3.131 1.027 2.062"], "the products' complex": ["Si 2.224 -2.047 1.220", "Si 0.491 -1.526 -0.294", "Si 0.502 -3.073 -2.065", "Si 1.702 1.190 -1.293", "O -2.637 1.866 0.647", "O 0.594 -0.004 -0.979", "Cl 0.975 1.080 2.328", "O -2.008 0.873 -1.641", "O -1.974 0.170 2.452", "O -0.683 3.430 1.195", "H 2.752 -3.388 0.835", "H 1.732 -2.149 2.616", "H 3.353 -1.089 1.144", "H -0.825 -1.598 0.392", "H -0.571 -2.776 -3.054", "H 1.810 -3.035 -2.774", "H 0.294 -4.452 -1.545", "H 1.102 2.497 -0.954", "H 2.000 1.158 -2.747", "H 2.950 0.962 -0.535", "H -2.454 1.137 1.351", "H -1.106 0.516 -1.495", "H -2.440 1.453 -0.270", "H -2.546 0.114 -1.917", "H -1.894 2.562 0.814", "H -2.037 -0.749 2.146", "H -1.000 0.369 2.472", "H -0.246 3.765 0.395", "H -0.061 2.744 1.557"], "saddle 2": ["Si -0.935 2.502 -0.952", "Si 1.223 2.116 -0.120", "Si 2.797 1.712 -1.817", "Si 1.892 0.581 1.679", "O -0.106 0.195 1.059", "O -1.267 -0.794 1.751", "Cl -2.106 -3.144 -1.454", "O -0.558 -3.183 1.266", "O 0.186 -1.057 -1.146", "O -3.183 -0.669 0.099", "H -0.909 3.698 -1.838", "H -1.866 2.771 0.173", "H -1.433 1.346 -1.735", "H 1.614 3.350 0.627", "H 2.814 2.856 -2.767", "H 2.443 0.479 -2.563", "H 4.154 1.551 -1.234", "H 3.258 1.219 1.693", "H 2.187 -0.848 1.431", "H 1.336 0.864 3.020", "H -0.004 -0.334 0.158", "H -0.922 -1.767 1.598", "H -0.932 -3.807 1.909", "H -1.054 -3.341 0.425", "H -2.077 -0.684 1.101", "H -0.536 -1.717 -1.299", "H 1.005 -1.578 -1.125", "H -4.041 -0.854 0.512", "H -2.979 -1.465 -0.455"]}, "notes_on_the_results": {"doubts": ["By r²SCAN-D4 and ωB97M-V in C-PCM, saddle 2 is lower than saddle 1, so their own lowest path would cross that one."]}, "run_times": ["search by a learned potential (OrbMol-v2) plus a model of solvation, 5 runs (29 atoms): 431 to 853 s each on 32 vCPUs (AMD EPYC).", "convergence of saddles, with the descents to their ends, by B3LYP-D4 in C-PCM water, in PySCF, 3 runs (29 atoms): 973 to 1,214 s each on 8 vCPUs (AMD EPYC).", "relaxation of the lowest candidates by B3LYP-D4 in C-PCM water, in PySCF, 3 runs (29 atoms): 199 to 777 s each on 8 vCPUs (AMD EPYC, Intel Xeon).", "vibrations by B3LYP-D4 in C-PCM water, in PySCF, 5 runs (29 atoms): 634 to 778 s each on 32 vCPUs (AMD EPYC, Intel Xeon).", "def2-TZVPD single points in PySCF, in four functionals in SMD water, and in ωB97M-V also in C-PCM and a vacuum, 11 runs (3 to 29 atoms): 18 to 1,630 s each on 4 vCPUs (AMD EPYC, Intel Xeon).", "search by a learned potential (OrbMol-v2) plus a model of solvation, 5 runs (14 to 15 atoms): 27 to 351 s each on 16 vCPUs (AMD EPYC, Intel Xeon).", "relaxation of the lowest candidates by B3LYP-D4 in C-PCM water, in PySCF, 6 runs (3 to 15 atoms): 17 to 277 s each on 4 vCPUs (AMD EPYC, Intel Xeon).", "vibrations by B3LYP-D4 in C-PCM water, in PySCF, 2 runs (14 to 15 atoms): 98 to 179 s each on 16 vCPUs (AMD EPYC, Intel Xeon).", "vibrations by B3LYP-D4 in C-PCM water, in PySCF, 4 runs (3 to 15 atoms): 7 to 371 s each on 4 vCPUs (AMD EPYC, Intel Xeon).", "search by a learned potential (OrbMol-v2) plus a model of solvation, 2 runs (3 to 4 atoms): 10 to 60 s each on 4 vCPUs (AMD EPYC)."]}